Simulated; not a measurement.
{"material": "amorphous Hf₁O₁.₇₁N₀.₁₉ on GaN", "family": "amorphous insulators on GaN and silicon carbide", "design": {"channel": "GaN", "host": "Hf", "guest": null, "share": 0.2, "nitrogen": 0.1}, "what": "one periodic stack of amorphous Hf₁O₁.₇₁N₀.₁₉ and GaN(0001), with two interfaces", "formula": "Ga120Hf37H18N128O71", "method": "Quenched from the melt with the learned potential PET-MAD, and partly relaxed in r²SCAN with the channel's inner planes held. The barriers use this stack's line-up, HSE06 edges for the channel, and dielectric-dependent PBE0 edges for the vibrating glass. The channel is two mirrored halves, whose backs are capped with hydrogen and face each other across a gap.", "check_against_measurements": {"summary": "Barriers for holes were compared with 18 photoemission values from three groups, mostly of simple oxides on GaN. A change of insulator within one group's values was 0.63 eV off, against 1.03 eV for predicting no change, but among the metal oxides alone it was hardly better than predicting no change. Barriers for electrons failed the same check (1.6 eV off, no better than no change), and oxynitrides, the interface's own dipole and the other properties are unchecked.", "properties": {"barrier for holes": {"bar": "missed, with an error in a change of 0.63 eV, where 0.5 was allowed and predicting no change gives 1.03", "least_change_taken_as_resolved": "0.65 eV"}}, "failed": {"barrier for electrons": "an error in a change of 1.63 eV, against a bar of 0.50 and 1.60 for predicting no change"}}, "known_limit": "Against 12 measured cases on GaN and SiC, ten of this method's conduction edges were within about 0.8 eV, as often high as low. MgO's was about 3 eV too low, and that of an oxide of Al and Ti 1.5 eV too high. So a change in the barrier for electrons between insulators was no better than predicting none.", "caveats": ["By our own rule, a cell is partly crystallised if its cations' strongest Bragg peak is over half a perfect crystal's. Glassy ones have 0.15 to 0.4 of it, and some lie between.", "The hybrid's gaps of these glasses can miss those of real films by about 2 eV either way. Silica's is 9.9 eV against a measured 8.9 (Afanas'ev and Stesmans, 2000), and MgO's barriers on GaN are 2.3 eV for holes and 0.1 for electrons, against a measured 1.2 and 2.8 (Supardan and colleagues, 2019)."], "against_photoemission": "This very pair wasn't compared. In the check's HfO₂ on GaN, the barrier for holes is 0.31 eV above the median of 2 series of measurements (whose values span 1.3 eV). Nitrogen moves the valence edge, and this design may miss by another amount.", "quench_ps": 13.8, "partly_crystallised": false, "strongest_bragg_peak_of_the_cations": 0.349, "barriers_ev": {"electrons": 1.642, "holes": 0.5}, "r2scan_gap_at_one_k_point_ev": 2.136, "largest_force_left_ev_angstrom": 0.319, "structure_from_learned_potential": {"lattice_angstrom": [[9.567, 5.524, 0.0], [-9.567, 5.524, 0.0], [0.0, 0.0, 44.695]], "sites_fractional": [["Ga", 0.9987, 0.5026, 0.6265], ["Ga", 0.1734, 0.8349, 0.6286], ["Ga", 0.0052, 0.0015, 0.6273], ["Ga", 0.1662, 0.336, 0.6276], ["Ga", 0.3414, 0.6733, 0.6297], ["Ga", 0.3385, 0.1682, 0.6298], ["Ga", 0.4993, 0.4975, 0.6263], ["Ga", 0.6718, 0.8356, 0.6278], ["Ga", 0.5022, 0.0055, 0.6281], ["Ga", 0.6698, 0.341, 0.6271], ["Ga", 0.8388, 0.6713, 0.6274], ["Ga", 0.8332, 0.1654, 0.6267], ["N", 0.1719, 0.6676, 0.6147], ["N", 0.3358, 0.0031, 0.6132], ["N", 0.1711, 0.1706, 0.6144], ["N", 0.3336, 0.5036, 0.614], ["N", 0.5063, 0.8395, 0.614], ["N", 0.5, 0.3329, 0.6129], ["N", 0.6678, 0.6663, 0.6137], ["N", 0.8374, 0.0001, 0.6134], ["N", 0.6689, 0.1719, 0.6138], ["N", 0.8345, 0.5046, 0.6123], ["N", 0.0066, 0.8353, 0.6133], ["N", 0.0008, 0.3348, 0.6132], ["Ga", 0.1679, 0.6672, 0.5702], ["Ga", 0.3335, 0.0007, 0.5699], ["Ga", 0.1678, 0.1673, 0.5702], ["Ga", 0.333, 0.5008, 0.5699], ["Ga", 0.5008, 0.8342, 0.5701], ["Ga", 0.4995, 0.3326, 0.5695], ["Ga", 0.667, 0.6666, 0.5697], ["Ga", 0.8339, 0.9997, 0.5696], ["Ga", 0.6666, 0.1672, 0.5698], ["Ga", 0.8331, 0.5005, 0.5691], ["Ga", 0.0012, 0.8334, 0.5697], ["Ga", 0.0003, 0.3335, 0.5695], ["N", 0.0, 0.5, 0.5553], ["N", 0.1667, 0.8333, 0.5553], ["N", 0.0, 0.0, 0.5553], ["N", 0.1667, 0.3333, 0.5553], ["N", 0.3333, 0.6667, 0.5553], ["N", 0.3333, 0.1667, 0.5553], ["N", 0.5, 0.5, 0.5553], ["N", 0.6667, 0.8333, 0.5553], ["N", 0.5, 0.0, 0.5553], ["N", 0.6667, 0.3333, 0.5553], ["N", 0.8333, 0.6667, 0.5553], ["N", 0.8333, 0.1667, 0.5553], ["Ga", 0.0, 0.5, 0.5115], ["Ga", 0.1667, 0.8333, 0.5115], ["Ga", 0.0, 0.0, 0.5115], ["Ga", 0.1667, 0.3333, 0.5115], ["Ga", 0.3333, 0.6667, 0.5115], ["Ga", 0.3333, 0.1667, 0.5115], ["Ga", 0.5, 0.5, 0.5115], ["Ga", 0.6667, 0.8333, 0.5115], ["Ga", 0.5, 0.0, 0.5115], ["Ga", 0.6667, 0.3333, 0.5115], ["Ga", 0.8333, 0.6667, 0.5115], ["Ga", 0.8333, 0.1667, 0.5115], ["N", 0.1667, 0.6667, 0.4972], ["N", 0.3333, 1.0, 0.4972], ["N", 0.1667, 0.1667, 0.4972], ["N", 0.3333, 0.5, 0.4972], ["N", 0.5, 0.8333, 0.4972], ["N", 0.5, 0.3333, 0.4972], ["N", 0.6667, 0.6667, 0.4972], ["N", 0.8333, 1.0, 0.4972], ["N", 0.6667, 0.1667, 0.4972], ["N", 0.8333, 0.5, 0.4972], ["N", 0.0, 0.8333, 0.4972], ["N", 1.0, 0.3333, 0.4972], ["Ga", 0.1667, 0.6667, 0.4534], ["Ga", 0.3333, 1.0, 0.4534], ["Ga", 0.1667, 0.1667, 0.4534], ["Ga", 0.3333, 0.5, 0.4534], ["Ga", 0.5, 0.8333, 0.4534], ["Ga", 0.5, 0.3333, 0.4534], ["Ga", 0.6667, 0.6667, 0.4534], ["Ga", 0.8333, 1.0, 0.4534], ["Ga", 0.6667, 0.1667, 0.4534], ["Ga", 0.8333, 0.5, 0.4534], ["Ga", 0.0, 0.8333, 0.4534], ["Ga", 1.0, 0.3333, 0.4534], ["N", 0.0, 0.5, 0.4391], ["N", 0.1667, 0.8333, 0.4391], ["N", 0.0, 0.0, 0.4391], ["N", 0.1667, 0.3333, 0.4391], ["N", 0.3333, 0.6667, 0.4391], ["N", 0.3333, 0.1667, 0.4391], ["N", 0.5, 0.5, 0.4391], ["N", 0.6667, 0.8333, 0.4391], ["N", 0.5, 0.0, 0.4391], ["N", 0.6667, 0.3333, 0.4391], ["N", 0.8333, 0.6667, 0.4391], ["N", 0.8333, 0.1667, 0.4391], ["Ga", 0.0, 0.5, 0.3953], ["Ga", 0.1667, 0.8333, 0.3953], ["Ga", 0.0, 0.0, 0.3953], ["Ga", 0.1667, 0.3333, 0.3953], ["Ga", 0.3333, 0.6667, 0.3953], ["Ga", 0.3333, 0.1667, 0.3953], ["Ga", 0.5, 0.5, 0.3953], ["Ga", 0.6667, 0.8333, 0.3953], ["Ga", 0.5, 0.0, 0.3953], ["Ga", 0.6667, 0.3333, 0.3953], ["Ga", 0.8333, 0.6667, 0.3953], ["Ga", 0.8333, 0.1667, 0.3953], ["N", 0.1667, 0.6667, 0.381], ["N", 0.3333, 1.0, 0.381], ["N", 0.1667, 0.1667, 0.381], ["N", 0.3333, 0.5, 0.381], ["N", 0.5, 0.8333, 0.381], ["N", 0.5, 0.3333, 0.381], ["N", 0.6667, 0.6667, 0.381], ["N", 0.8333, 1.0, 0.381], ["N", 0.6667, 0.1667, 0.381], ["N", 0.8333, 0.5, 0.381], ["N", 0.0, 0.8333, 0.381], ["N", 1.0, 0.3333, 0.381], ["H", 0.3333, 1.0, 0.3582], ["H", 0.1667, 0.1667, 0.3582], ["H", 0.3333, 0.5, 0.3582], ["H", 0.5, 0.8333, 0.3582], ["H", 0.6667, 0.6667, 0.3582], ["H", 0.6667, 0.1667, 0.3582], ["H", 0.8333, 0.5, 0.3582], ["H", 0.0, 0.8333, 0.3582], ["H", 1.0, 0.3333, 0.3582], ["Ga", 0.0011, 0.4962, 0.9993], ["Ga", 0.1666, 0.8311, 0.9998], ["Ga", 0.002, 0.9991, 0.9989], ["Ga", 0.1674, 0.3293, 0.9989], ["Ga", 0.3346, 0.666, 0.0002], ["Ga", 0.3343, 0.1628, 0.9984], ["Ga", 0.501, 0.497, 0.0077], ["Ga", 0.6678, 0.8343, 0.0013], ["Ga", 0.5017, 0.9934, 0.9994], ["Ga", 0.6703, 0.3278, 0.9996], ["Ga", 0.836, 0.6632, 0.0006], ["Ga", 0.8361, 0.163, 0.0006], ["N", 0.1668, 0.6644, 0.0137], ["N", 0.3352, 0.9969, 0.0139], ["N", 0.1689, 0.1653, 0.0139], ["N", 0.3329, 0.4967, 0.0143], ["N", 0.4995, 0.8284, 0.0153], ["N", 0.5024, 0.3297, 0.0137], ["N", 0.6684, 0.6656, 0.0141], ["N", 0.8366, 0.9972, 0.0148], ["N", 0.6667, 0.1593, 0.0145], ["N", 0.8347, 0.4955, 0.0146], ["N", 0.0019, 0.8338, 0.014], ["N", 0.0035, 0.3318, 0.0141], ["Ga", 0.1663, 0.6665, 0.0578], ["Ga", 0.3337, 0.9993, 0.0576], ["Ga", 0.1668, 0.1664, 0.0575], ["Ga", 0.3313, 0.4995, 0.0588], ["Ga", 0.4998, 0.8332, 0.0584], ["Ga", 0.5002, 0.3304, 0.0586], ["Ga", 0.6687, 0.6684, 0.0589], ["Ga", 0.8346, 0.0003, 0.0582], ["Ga", 0.6665, 0.1651, 0.058], ["Ga", 0.8338, 0.4991, 0.058], ["Ga", 0.0011, 0.8344, 0.0579], ["Ga", 0.0005, 0.3334, 0.0578], ["N", 0.0, 0.5, 0.0724], ["N", 0.1667, 0.8333, 0.0724], ["N", 0.0, 0.0, 0.0724], ["N", 0.1667, 0.3333, 0.0724], ["N", 0.3333, 0.6667, 0.0724], ["N", 0.3333, 0.1667, 0.0724], ["N", 0.5, 0.5, 0.0724], ["N", 0.6667, 0.8333, 0.0724], ["N", 0.5, 0.0, 0.0724], ["N", 0.6667, 0.3333, 0.0724], ["N", 0.8333, 0.6667, 0.0724], ["N", 0.8333, 0.1667, 0.0724], ["Ga", 0.0, 0.5, 0.1162], ["Ga", 0.1667, 0.8333, 0.1162], ["Ga", 0.0, 0.0, 0.1162], ["Ga", 0.1667, 0.3333, 0.1162], ["Ga", 0.3333, 0.6667, 0.1162], ["Ga", 0.3333, 0.1667, 0.1162], ["Ga", 0.5, 0.5, 0.1162], ["Ga", 0.6667, 0.8333, 0.1162], ["Ga", 0.5, 0.0, 0.1162], ["Ga", 0.6667, 0.3333, 0.1162], ["Ga", 0.8333, 0.6667, 0.1162], ["Ga", 0.8333, 0.1667, 0.1162], ["N", 0.1667, 0.6667, 0.1305], ["N", 0.3333, 1.0, 0.1305], ["N", 0.1667, 0.1667, 0.1305], ["N", 0.3333, 0.5, 0.1305], ["N", 0.5, 0.8333, 0.1305], ["N", 0.5, 0.3333, 0.1305], ["N", 0.6667, 0.6667, 0.1305], ["N", 0.8333, 1.0, 0.1305], ["N", 0.6667, 0.1667, 0.1305], ["N", 0.8333, 0.5, 0.1305], ["N", 0.0, 0.8333, 0.1305], ["N", 1.0, 0.3333, 0.1305], ["Ga", 0.1667, 0.6667, 0.1743], ["Ga", 0.3333, 1.0, 0.1743], ["Ga", 0.1667, 0.1667, 0.1743], ["Ga", 0.3333, 0.5, 0.1743], ["Ga", 0.5, 0.8333, 0.1743], ["Ga", 0.5, 0.3333, 0.1743], ["Ga", 0.6667, 0.6667, 0.1743], ["Ga", 0.8333, 1.0, 0.1743], ["Ga", 0.6667, 0.1667, 0.1743], ["Ga", 0.8333, 0.5, 0.1743], ["Ga", 0.0, 0.8333, 0.1743], ["Ga", 1.0, 0.3333, 0.1743], ["N", 0.0, 0.5, 0.1886], ["N", 0.1667, 0.8333, 0.1886], ["N", 0.0, 0.0, 0.1886], ["N", 0.1667, 0.3333, 0.1886], ["N", 0.3333, 0.6667, 0.1886], ["N", 0.3333, 0.1667, 0.1886], ["N", 0.5, 0.5, 0.1886], ["N", 0.6667, 0.8333, 0.1886], ["N", 0.5, 0.0, 0.1886], ["N", 0.6667, 0.3333, 0.1886], ["N", 0.8333, 0.6667, 0.1886], ["N", 0.8333, 0.1667, 0.1886], ["Ga", 0.0, 0.5, 0.2324], ["Ga", 0.1667, 0.8333, 0.2324], ["Ga", 0.0, 0.0, 0.2324], ["Ga", 0.1667, 0.3333, 0.2324], ["Ga", 0.3333, 0.6667, 0.2324], ["Ga", 0.3333, 0.1667, 0.2324], ["Ga", 0.5, 0.5, 0.2324], ["Ga", 0.6667, 0.8333, 0.2324], ["Ga", 0.5, 0.0, 0.2324], ["Ga", 0.6667, 0.3333, 0.2324], ["Ga", 0.8333, 0.6667, 0.2324], ["Ga", 0.8333, 0.1667, 0.2324], ["N", 0.1667, 0.6667, 0.2468], ["N", 0.3333, 1.0, 0.2468], ["N", 0.1667, 0.1667, 0.2468], ["N", 0.3333, 0.5, 0.2468], ["N", 0.5, 0.8333, 0.2468], ["N", 0.5, 0.3333, 0.2468], ["N", 0.6667, 0.6667, 0.2468], ["N", 0.8333, 1.0, 0.2468], ["N", 0.6667, 0.1667, 0.2468], ["N", 0.8333, 0.5, 0.2468], ["N", 0.0, 0.8333, 0.2468], ["N", 1.0, 0.3333, 0.2468], ["H", 0.3333, 1.0, 0.2696], ["H", 0.1667, 0.1667, 0.2696], ["H", 0.3333, 0.5, 0.2696], ["H", 0.5, 0.8333, 0.2696], ["H", 0.6667, 0.6667, 0.2696], ["H", 0.6667, 0.1667, 0.2696], ["H", 0.8333, 0.5, 0.2696], ["H", 0.0, 0.8333, 0.2696], ["H", 1.0, 0.3333, 0.2696], ["O", 0.9878, 0.5342, 0.8265], ["Hf", 0.1835, 0.9904, 0.6931], ["Hf", 0.7087, 0.6447, 0.7627], ["Hf", 0.3719, 0.4734, 0.8689], ["Hf", 0.9622, 0.3262, 0.6887], ["O", 0.1986, 0.8506, 0.7874], ["O", 0.3916, 0.7079, 0.6708], ["O", 0.4433, 0.8963, 0.8444], ["O", 0.954, 0.3373, 0.7909], ["O", 0.3018, 0.6121, 0.7924], ["O", 0.1525, 0.3348, 0.6709], ["Hf", 0.3941, 0.856, 0.7017], ["O", 0.6545, 0.4168, 0.8088], ["O", 0.5698, 0.5213, 0.8776], ["Hf", 0.0313, 0.157, 0.7535], ["Hf", 0.7522, 0.7087, 0.8749], ["Hf", 0.8731, 0.9284, 0.8122], ["O", 0.8308, 0.0669, 0.7824], ["O", 0.2545, 0.7011, 0.7281], ["Hf", 0.6095, 0.0687, 0.8719], ["O", 0.8813, 0.7606, 0.7873], ["O", 0.6666, 0.8542, 0.9605], ["O", 0.6839, 0.3038, 0.96], ["O", 0.5912, 0.227, 0.8849], ["N", 0.8683, 0.2719, 0.8531], ["Hf", 0.5614, 0.1945, 0.6973], ["O", 0.5131, 0.4884, 0.7729], ["O", 0.3408, 0.6517, 0.9591], ["O", 0.2217, 0.0278, 0.905], ["O", 0.3665, 0.4925, 0.7194], ["O", 0.9932, 0.085, 0.902], ["Hf", 0.3452, 0.5012, 0.7634], ["O", 0.6885, 0.8164, 0.6694], ["Hf", 0.3667, 0.9887, 0.8121], ["O", 0.7463, 0.4865, 0.7508], ["N", 0.1974, 0.3215, 0.7789], ["O", 0.703, 0.242, 0.772], ["O", 0.1852, 0.3419, 0.8385], ["O", 0.8381, 0.1602, 0.6677], ["O", 0.4374, 0.9036, 0.9016], ["Hf", 0.5036, 0.7888, 0.9287], ["O", 0.226, 0.3245, 0.8982], ["Hf", 0.7976, 0.5253, 0.6985], ["Hf", 0.5448, 0.8073, 0.8184], ["Hf", 0.6535, 0.9583, 0.7512], ["N", 0.7031, 0.6623, 0.7173], ["O", 0.8543, 0.4765, 0.9114], ["O", 0.0013, 0.0198, 0.9569], ["Hf", 0.1279, 0.4672, 0.8138], ["O", 0.1437, 0.6496, 0.9076], ["N", 0.3219, 0.1449, 0.9568], ["O", 0.696, 0.7629, 0.8354], ["Hf", 0.9815, 0.6608, 0.9324], ["O", 0.0148, 0.0882, 0.8399], ["O", 0.013, 0.98, 0.6688], ["Hf", 0.1911, 0.4985, 0.9292], ["N", 0.6882, 0.8207, 0.9031], ["N", 0.1645, 0.7823, 0.8509], ["O", 0.5003, 0.0209, 0.6694], ["O", 0.8526, 0.6797, 0.6688], ["Hf", 0.8902, 0.41, 0.7538], ["O", 0.4112, 0.6482, 0.8453], ["Hf", 0.3055, 0.3166, 0.6932], ["Hf", 0.77, 0.1837, 0.8111], ["N", 0.3441, 0.1725, 0.6727], ["O", 0.9732, 0.5754, 0.7204], ["O", 0.4688, 0.4826, 0.6679], ["O", 0.737, 0.1031, 0.9088], ["O", 0.7778, 0.3206, 0.7117], ["O", 0.3815, 0.161, 0.7903], ["O", 0.249, 0.0486, 0.838], ["Hf", 0.0218, 0.7173, 0.8124], ["O", 0.0042, 0.3559, 0.9063], ["O", 0.583, 0.1584, 0.8305], ["O", 0.4934, 0.2827, 0.7265], ["O", 0.0582, 0.0419, 0.7862], ["O", 0.0157, 0.8466, 0.7206], ["O", 0.9962, 0.3117, 0.7333], ["Hf", 0.9468, 0.4769, 0.8708], ["O", 0.0114, 0.4922, 0.9574], ["O", 0.9432, 0.8238, 0.8413], ["O", 0.5219, 0.9426, 0.7875], ["O", 0.5671, 0.0404, 0.7242], ["Hf", 0.6014, 0.3668, 0.851], ["O", 0.8419, 0.9871, 0.7286], ["Hf", 0.0276, 0.237, 0.8717], ["O", 0.164, 0.8267, 0.9568], ["Hf", 0.8226, 0.9908, 0.93], ["O", 0.4028, 0.3324, 0.8418], ["O", 0.0218, 0.6009, 0.7746], ["O", 0.2074, 0.8491, 0.6696], ["Hf", 0.8139, 0.2947, 0.933], ["O", 0.8525, 0.164, 0.9594], ["Hf", 0.3314, 0.9863, 0.9371], ["Hf", 0.2194, 0.1956, 0.8146], ["O", 0.1599, 0.1605, 0.7202], ["O", 0.6606, 0.3643, 0.6687], ["Hf", 0.2975, 0.7235, 0.8723], ["O", 0.7109, 0.9966, 0.8348], ["O", 0.6456, 0.7893, 0.7791], ["O", 0.1508, 0.5163, 0.8602], ["O", 0.9474, 0.7698, 0.8989], ["Hf", 0.1098, 0.9106, 0.8693], ["Hf", 0.8553, 0.855, 0.6979], ["Hf", 0.1244, 0.7549, 0.7427], ["O", 0.2927, 0.9505, 0.7235], ["Hf", 0.5608, 0.3125, 0.7715], ["O", 0.5268, 0.7938, 0.7243], ["Hf", 0.528, 0.6557, 0.6937], ["Hf", 0.173, 0.164, 0.9323], ["N", 0.3699, 0.6138, 0.9035], ["O", 0.9616, 0.4798, 0.6669], ["O", 0.7954, 0.535, 0.8602], ["O", 0.1851, 0.3361, 0.9568], ["O", 0.4763, 0.9549, 0.9584], ["O", 0.8519, 0.6621, 0.9608]]}, "structure_after_r2scan": {"lattice_angstrom": [[9.567, 5.524, 0.0], [-9.567, 5.524, 0.0], [0.0, 0.0, 44.695]], "sites_fractional": [["Ga", 0.0004, 0.5011, 0.6263], ["Ga", 0.1703, 0.8345, 0.6286], ["Ga", 0.9999, 0.9994, 0.6277], ["Ga", 0.1694, 0.334, 0.6272], ["Ga", 0.3365, 0.6719, 0.6288], ["Ga", 0.3349, 0.1657, 0.63], ["Ga", 0.4988, 0.4972, 0.6271], ["Ga", 0.6681, 0.8337, 0.6277], ["Ga", 0.5002, 0.0035, 0.6284], ["Ga", 0.6676, 0.339, 0.6273], ["Ga", 0.835, 0.6685, 0.629], ["Ga", 0.8327, 0.1654, 0.6273], ["N", 0.1698, 0.6689, 0.6139], ["N", 0.334, 0.0013, 0.6133], ["N", 0.1679, 0.1662, 0.6141], ["N", 0.3343, 0.5039, 0.6138], ["N", 0.5034, 0.8379, 0.6139], ["N", 0.4977, 0.332, 0.6131], ["N", 0.6662, 0.6653, 0.6138], ["N", 0.8337, 0.9987, 0.6134], ["N", 0.6676, 0.1703, 0.614], ["N", 0.8343, 0.5032, 0.6132], ["N", 0.0024, 0.8332, 0.614], ["N", 0.002, 0.3327, 0.6128], ["Ga", 0.1676, 0.6676, 0.57], ["Ga", 0.3334, 0.0005, 0.5701], ["Ga", 0.1673, 0.1665, 0.5702], ["Ga", 0.3334, 0.5009, 0.5699], ["Ga", 0.5006, 0.8343, 0.5701], ["Ga", 0.499, 0.3325, 0.5697], ["Ga", 0.6669, 0.6664, 0.57], ["Ga", 0.8335, 0.9997, 0.5697], ["Ga", 0.6665, 0.1671, 0.5701], ["Ga", 0.8332, 0.5007, 0.5697], ["Ga", 0.0005, 0.833, 0.5702], ["Ga", 0.0004, 0.3331, 0.5695], ["N", 0.0, 0.5, 0.5553], ["N", 0.1667, 0.8333, 0.5553], ["N", 0.0, 0.0, 0.5553], ["N", 0.1667, 0.3333, 0.5553], ["N", 0.3333, 0.6667, 0.5553], ["N", 0.3333, 0.1667, 0.5553], ["N", 0.5, 0.5, 0.5553], ["N", 0.6667, 0.8333, 0.5553], ["N", 0.5, 0.0, 0.5553], ["N", 0.6667, 0.3333, 0.5553], ["N", 0.8333, 0.6667, 0.5553], ["N", 0.8333, 0.1667, 0.5553], ["Ga", 0.0, 0.5, 0.5115], ["Ga", 0.1667, 0.8333, 0.5115], ["Ga", 0.0, 0.0, 0.5115], ["Ga", 0.1667, 0.3333, 0.5115], ["Ga", 0.3333, 0.6667, 0.5115], ["Ga", 0.3333, 0.1667, 0.5115], ["Ga", 0.5, 0.5, 0.5115], ["Ga", 0.6667, 0.8333, 0.5115], ["Ga", 0.5, 0.0, 0.5115], ["Ga", 0.6667, 0.3333, 0.5115], ["Ga", 0.8333, 0.6667, 0.5115], ["Ga", 0.8333, 0.1667, 0.5115], ["N", 0.1667, 0.6667, 0.4972], ["N", 0.3333, 1.0, 0.4972], ["N", 0.1667, 0.1667, 0.4972], ["N", 0.3333, 0.5, 0.4972], ["N", 0.5, 0.8333, 0.4972], ["N", 0.5, 0.3333, 0.4972], ["N", 0.6667, 0.6667, 0.4972], ["N", 0.8333, 1.0, 0.4972], ["N", 0.6667, 0.1667, 0.4972], ["N", 0.8333, 0.5, 0.4972], ["N", 0.0, 0.8333, 0.4972], ["N", 1.0, 0.3333, 0.4972], ["Ga", 0.1667, 0.6667, 0.4534], ["Ga", 0.3333, 1.0, 0.4534], ["Ga", 0.1667, 0.1667, 0.4534], ["Ga", 0.3333, 0.5, 0.4534], ["Ga", 0.5, 0.8333, 0.4534], ["Ga", 0.5, 0.3333, 0.4534], ["Ga", 0.6667, 0.6667, 0.4534], ["Ga", 0.8333, 1.0, 0.4534], ["Ga", 0.6667, 0.1667, 0.4534], ["Ga", 0.8333, 0.5, 0.4534], ["Ga", 0.0, 0.8333, 0.4534], ["Ga", 1.0, 0.3333, 0.4534], ["N", 0.0, 0.5, 0.4391], ["N", 0.1667, 0.8333, 0.4391], ["N", 0.0, 0.0, 0.4391], ["N", 0.1667, 0.3333, 0.4391], ["N", 0.3333, 0.6667, 0.4391], ["N", 0.3333, 0.1667, 0.4391], ["N", 0.5, 0.5, 0.4391], ["N", 0.6667, 0.8333, 0.4391], ["N", 0.5, 0.0, 0.4391], ["N", 0.6667, 0.3333, 0.4391], ["N", 0.8333, 0.6667, 0.4391], ["N", 0.8333, 0.1667, 0.4391], ["Ga", 0.0, 0.5, 0.3953], ["Ga", 0.1667, 0.8333, 0.3953], ["Ga", 0.0, 0.0, 0.3953], ["Ga", 0.1667, 0.3333, 0.3953], ["Ga", 0.3333, 0.6667, 0.3953], ["Ga", 0.3333, 0.1667, 0.3953], ["Ga", 0.5, 0.5, 0.3953], ["Ga", 0.6667, 0.8333, 0.3953], ["Ga", 0.5, 0.0, 0.3953], ["Ga", 0.6667, 0.3333, 0.3953], ["Ga", 0.8333, 0.6667, 0.3953], ["Ga", 0.8333, 0.1667, 0.3953], ["N", 0.1667, 0.6667, 0.381], ["N", 0.3333, 1.0, 0.381], ["N", 0.1667, 0.1667, 0.381], ["N", 0.3333, 0.5, 0.381], ["N", 0.5, 0.8333, 0.381], ["N", 0.5, 0.3333, 0.381], ["N", 0.6667, 0.6667, 0.381], ["N", 0.8333, 1.0, 0.381], ["N", 0.6667, 0.1667, 0.381], ["N", 0.8333, 0.5, 0.381], ["N", 0.0, 0.8333, 0.381], ["N", 1.0, 0.3333, 0.381], ["H", 0.3333, 1.0, 0.3582], ["H", 0.1667, 0.1667, 0.3582], ["H", 0.3333, 0.5, 0.3582], ["H", 0.5, 0.8333, 0.3582], ["H", 0.6667, 0.6667, 0.3582], ["H", 0.6667, 0.1667, 0.3582], ["H", 0.8333, 0.5, 0.3582], ["H", 0.0, 0.8333, 0.3582], ["H", 1.0, 0.3333, 0.3582], ["Ga", 0.0001, 0.4999, 0.9988], ["Ga", 0.163, 0.8314, 0.9999], ["Ga", 0.9982, 0.0011, 0.999], ["Ga", 0.1639, 0.3305, 0.9991], ["Ga", 0.3322, 0.6671, 1.0], ["Ga", 0.3308, 0.1647, 0.9982], ["Ga", 0.4988, 0.4986, 0.0071], ["Ga", 0.6647, 0.8363, 0.0009], ["Ga", 0.4981, 0.9948, 0.9989], ["Ga", 0.6683, 0.3301, 0.9986], ["Ga", 0.8322, 0.6638, 0.0006], ["Ga", 0.8315, 0.1663, 0.998], ["N", 0.1658, 0.6667, 0.0142], ["N", 0.3319, 0.9982, 0.0138], ["N", 0.1657, 0.1666, 0.0141], ["N", 0.3306, 0.4978, 0.0143], ["N", 0.4969, 0.8303, 0.0151], ["N", 0.5004, 0.3314, 0.0135], ["N", 0.6657, 0.6677, 0.0142], ["N", 0.8332, 0.0013, 0.0142], ["N", 0.6638, 0.1615, 0.0138], ["N", 0.8329, 0.4968, 0.0144], ["N", 0.9985, 0.8349, 0.014], ["N", 0.999, 0.3327, 0.0133], ["Ga", 0.1661, 0.6668, 0.0577], ["Ga", 0.3334, 0.9995, 0.0574], ["Ga", 0.1664, 0.1665, 0.0575], ["Ga", 0.3309, 0.4996, 0.0586], ["Ga", 0.4994, 0.8336, 0.0582], ["Ga", 0.5002, 0.3307, 0.0582], ["Ga", 0.6684, 0.6687, 0.0587], ["Ga", 0.8342, 0.0014, 0.0577], ["Ga", 0.6664, 0.1653, 0.0573], ["Ga", 0.8336, 0.499, 0.0577], ["Ga", 0.0006, 0.8346, 0.0577], ["Ga", 0.9993, 0.333, 0.0572], ["N", 0.0, 0.5, 0.0724], ["N", 0.1667, 0.8333, 0.0724], ["N", 0.0, 0.0, 0.0724], ["N", 0.1667, 0.3333, 0.0724], ["N", 0.3333, 0.6667, 0.0724], ["N", 0.3333, 0.1667, 0.0724], ["N", 0.5, 0.5, 0.0724], ["N", 0.6667, 0.8333, 0.0724], ["N", 0.5, 0.0, 0.0724], ["N", 0.6667, 0.3333, 0.0724], ["N", 0.8333, 0.6667, 0.0724], ["N", 0.8333, 0.1667, 0.0724], ["Ga", 0.0, 0.5, 0.1162], ["Ga", 0.1667, 0.8333, 0.1162], ["Ga", 0.0, 0.0, 0.1162], ["Ga", 0.1667, 0.3333, 0.1162], ["Ga", 0.3333, 0.6667, 0.1162], ["Ga", 0.3333, 0.1667, 0.1162], ["Ga", 0.5, 0.5, 0.1162], ["Ga", 0.6667, 0.8333, 0.1162], ["Ga", 0.5, 0.0, 0.1162], ["Ga", 0.6667, 0.3333, 0.1162], ["Ga", 0.8333, 0.6667, 0.1162], ["Ga", 0.8333, 0.1667, 0.1162], ["N", 0.1667, 0.6667, 0.1305], ["N", 0.3333, 1.0, 0.1305], ["N", 0.1667, 0.1667, 0.1305], ["N", 0.3333, 0.5, 0.1305], ["N", 0.5, 0.8333, 0.1305], ["N", 0.5, 0.3333, 0.1305], ["N", 0.6667, 0.6667, 0.1305], ["N", 0.8333, 1.0, 0.1305], ["N", 0.6667, 0.1667, 0.1305], ["N", 0.8333, 0.5, 0.1305], ["N", 0.0, 0.8333, 0.1305], ["N", 1.0, 0.3333, 0.1305], ["Ga", 0.1667, 0.6667, 0.1743], ["Ga", 0.3333, 1.0, 0.1743], ["Ga", 0.1667, 0.1667, 0.1743], ["Ga", 0.3333, 0.5, 0.1743], ["Ga", 0.5, 0.8333, 0.1743], ["Ga", 0.5, 0.3333, 0.1743], ["Ga", 0.6667, 0.6667, 0.1743], ["Ga", 0.8333, 1.0, 0.1743], ["Ga", 0.6667, 0.1667, 0.1743], ["Ga", 0.8333, 0.5, 0.1743], ["Ga", 0.0, 0.8333, 0.1743], ["Ga", 1.0, 0.3333, 0.1743], ["N", 0.0, 0.5, 0.1886], ["N", 0.1667, 0.8333, 0.1886], ["N", 0.0, 0.0, 0.1886], ["N", 0.1667, 0.3333, 0.1886], ["N", 0.3333, 0.6667, 0.1886], ["N", 0.3333, 0.1667, 0.1886], ["N", 0.5, 0.5, 0.1886], ["N", 0.6667, 0.8333, 0.1886], ["N", 0.5, 0.0, 0.1886], ["N", 0.6667, 0.3333, 0.1886], ["N", 0.8333, 0.6667, 0.1886], ["N", 0.8333, 0.1667, 0.1886], ["Ga", 0.0, 0.5, 0.2324], ["Ga", 0.1667, 0.8333, 0.2324], ["Ga", 0.0, 0.0, 0.2324], ["Ga", 0.1667, 0.3333, 0.2324], ["Ga", 0.3333, 0.6667, 0.2324], ["Ga", 0.3333, 0.1667, 0.2324], ["Ga", 0.5, 0.5, 0.2324], ["Ga", 0.6667, 0.8333, 0.2324], ["Ga", 0.5, 0.0, 0.2324], ["Ga", 0.6667, 0.3333, 0.2324], ["Ga", 0.8333, 0.6667, 0.2324], ["Ga", 0.8333, 0.1667, 0.2324], ["N", 0.1667, 0.6667, 0.2468], ["N", 0.3333, 1.0, 0.2468], ["N", 0.1667, 0.1667, 0.2468], ["N", 0.3333, 0.5, 0.2468], ["N", 0.5, 0.8333, 0.2468], ["N", 0.5, 0.3333, 0.2468], ["N", 0.6667, 0.6667, 0.2468], ["N", 0.8333, 1.0, 0.2468], ["N", 0.6667, 0.1667, 0.2468], ["N", 0.8333, 0.5, 0.2468], ["N", 0.0, 0.8333, 0.2468], ["N", 1.0, 0.3333, 0.2468], ["H", 0.3333, 1.0, 0.2696], ["H", 0.1667, 0.1667, 0.2696], ["H", 0.3333, 0.5, 0.2696], ["H", 0.5, 0.8333, 0.2696], ["H", 0.6667, 0.6667, 0.2696], ["H", 0.6667, 0.1667, 0.2696], ["H", 0.8333, 0.5, 0.2696], ["H", 0.0, 0.8333, 0.2696], ["H", 1.0, 0.3333, 0.2696], ["O", 0.9797, 0.5108, 0.8228], ["Hf", 0.1632, 0.9908, 0.6936], ["Hf", 0.6856, 0.6429, 0.7639], ["Hf", 0.3687, 0.4826, 0.8691], ["Hf", 0.9974, 0.3317, 0.6859], ["O", 0.1585, 0.8351, 0.7883], ["O", 0.3706, 0.7051, 0.6701], ["O", 0.4079, 0.8968, 0.8428], ["O", 0.944, 0.2949, 0.7857], ["O", 0.2605, 0.6097, 0.7929], ["O", 0.1699, 0.334, 0.6696], ["Hf", 0.3612, 0.8488, 0.7017], ["O", 0.6348, 0.4339, 0.8085], ["O", 0.5737, 0.5345, 0.8755], ["Hf", 0.0571, 0.2087, 0.7564], ["Hf", 0.7448, 0.7267, 0.8755], ["Hf", 0.8855, 0.9365, 0.8123], ["O", 0.7591, 0.0067, 0.7921], ["O", 0.2225, 0.6956, 0.7284], ["Hf", 0.573, 0.0634, 0.8738], ["O", 0.8609, 0.7651, 0.7876], ["O", 0.6586, 0.8552, 0.9604], ["O", 0.6757, 0.3115, 0.9587], ["O", 0.6166, 0.2508, 0.891], ["N", 0.8938, 0.2853, 0.8497], ["Hf", 0.5478, 0.1878, 0.6973], ["O", 0.4921, 0.4789, 0.7705], ["O", 0.3361, 0.6514, 0.959], ["O", 0.2125, 0.0273, 0.9047], ["O", 0.3513, 0.4992, 0.7198], ["O", 0.9839, 0.088, 0.9029], ["Hf", 0.3572, 0.5493, 0.7637], ["O", 0.6722, 0.8173, 0.6695], ["Hf", 0.3373, 0.972, 0.8069], ["O", 0.7216, 0.4872, 0.7507], ["N", 0.2152, 0.3502, 0.7804], ["O", 0.6956, 0.2557, 0.7765], ["O", 0.1924, 0.3419, 0.8396], ["O", 0.8475, 0.1674, 0.668], ["O", 0.4133, 0.9013, 0.9013], ["Hf", 0.4935, 0.7911, 0.9285], ["O", 0.2223, 0.3334, 0.8995], ["Hf", 0.7582, 0.5199, 0.7013], ["Hf", 0.5463, 0.8307, 0.82], ["Hf", 0.6207, 0.9426, 0.7514], ["N", 0.6813, 0.6668, 0.7186], ["O", 0.8477, 0.4848, 0.9091], ["O", 0.9927, 0.0258, 0.9576], ["Hf", 0.1122, 0.4404, 0.8125], ["O", 0.1285, 0.6414, 0.9062], ["N", 0.3126, 0.1468, 0.9567], ["O", 0.6993, 0.7938, 0.8352], ["Hf", 0.9705, 0.6592, 0.9328], ["O", 0.0235, 0.0879, 0.8423], ["O", 0.9944, 0.9777, 0.6694], ["Hf", 0.1781, 0.4979, 0.9295], ["N", 0.6755, 0.8218, 0.9035], ["N", 0.1164, 0.7423, 0.854], ["O", 0.4937, 0.0173, 0.6696], ["O", 0.8293, 0.6711, 0.6701], ["Hf", 0.8692, 0.4014, 0.7521], ["O", 0.418, 0.6616, 0.8448], ["Hf", 0.328, 0.3197, 0.698], ["Hf", 0.761, 0.1848, 0.8148], ["N", 0.335, 0.1663, 0.6729], ["O", 0.9416, 0.5766, 0.7189], ["O", 0.4729, 0.4862, 0.669], ["O", 0.7096, 0.0863, 0.9071], ["O", 0.7429, 0.3163, 0.7151], ["O", 0.3685, 0.1584, 0.7895], ["O", 0.2344, 0.0311, 0.8372], ["Hf", 0.9775, 0.6834, 0.8152], ["O", 0.9885, 0.3558, 0.9061], ["O", 0.5887, 0.1877, 0.8351], ["O", 0.4767, 0.2939, 0.7241], ["O", 0.052, 0.0673, 0.7855], ["O", 0.9948, 0.8526, 0.7215], ["O", 0.9953, 0.3312, 0.7306], ["Hf", 0.9646, 0.4994, 0.8703], ["O", 0.0224, 0.5165, 0.9576], ["O", 0.9308, 0.8214, 0.8422], ["O", 0.4928, 0.9425, 0.7875], ["O", 0.5391, 0.0343, 0.726], ["Hf", 0.6069, 0.3794, 0.8512], ["O", 0.8006, 0.9762, 0.7306], ["Hf", 0.0296, 0.2429, 0.8722], ["O", 0.1532, 0.8269, 0.9571], ["Hf", 0.8133, 0.9969, 0.9305], ["O", 0.3996, 0.3223, 0.8454], ["O", 0.9757, 0.5902, 0.7734], ["O", 0.1952, 0.8514, 0.6702], ["Hf", 0.7732, 0.2865, 0.9259], ["O", 0.8302, 0.1665, 0.9566], ["Hf", 0.3179, 0.9858, 0.9374], ["Hf", 0.2255, 0.1979, 0.8173], ["O", 0.1555, 0.1745, 0.7209], ["O", 0.653, 0.3576, 0.6683], ["Hf", 0.2857, 0.7209, 0.8708], ["O", 0.6747, 0.0118, 0.8439], ["O", 0.5616, 0.7398, 0.7771], ["O", 0.1578, 0.515, 0.859], ["O", 0.9336, 0.7744, 0.9001], ["Hf", 0.0949, 0.9017, 0.8699], ["Hf", 0.8339, 0.8602, 0.7], ["Hf", 0.0892, 0.7476, 0.7433], ["O", 0.2664, 0.9464, 0.7243], ["Hf", 0.5477, 0.3206, 0.7721], ["O", 0.4908, 0.7847, 0.7241], ["Hf", 0.5071, 0.6576, 0.693], ["Hf", 0.1641, 0.1677, 0.9324], ["N", 0.3599, 0.6178, 0.903], ["O", 0.9948, 0.4841, 0.6666], ["O", 0.8111, 0.5471, 0.8538], ["O", 0.1743, 0.3358, 0.9573], ["O", 0.4665, 0.9571, 0.958], ["O", 0.8382, 0.6578, 0.9607]]}, "definitions": "The barrier for holes is the channel's valence edge less the insulator's, and that for electrons is the insulator's conduction edge less the channel's. By our own rule, the glass's valence edge passes over one filled level for every 20 anions, which in oxides usually puts it 0.2 to 0.7 eV under the highest, and with nitrogen can put it further. Its conduction edge passes over up to as many empty levels that are spread over fewer than ten atoms.", "run_times": ["r²SCAN and HSE06 on the channel's crystal (4 atoms): 11 s on 16 vCPUs (Intel Xeon).", "melt, quench and vibrations of the glass with PET-MAD, 6 runs (99 atoms): 1,754 to 2,446 s each on 4 vCPUs (AMD EPYC).", "r²SCAN relaxation of the glass in the DFT code, 6 runs (99 atoms): 129 to 827 s each on 16 vCPUs (AMD EPYC, Intel Xeon).", "levels of the glass in the DFT code, once with HSE06 and twice with dielectric-dependent PBE0, 6 runs (99 atoms): 423 to 873 s each on 16 vCPUs (AMD EPYC, Intel Xeon).", "melt and quench of the insulator on the channel with PET-MAD, 10 runs (284 atoms): 1,059 to 1,994 s each on 16 vCPUs (AMD EPYC).", "r²SCAN relaxation of the stack in the DFT code, 10 runs (374 atoms): 414 to 840 s each on 16 vCPUs (AMD EPYC, Intel Xeon)."]}